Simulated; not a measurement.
{"formula": "CsHg2F8", "space_group": "Immm", "property": "electric field gradients and quadrupole couplings", "method": {"name": "r²SCAN", "program": "dft", "known_error": "These runs use the DFT code's usual PAW data, as the ground state did."}, "notes": ["The gradients are for atoms at rest. Vzz is the tensor's principal value of largest size. A coupling is the size of eQVzz/h, for the isotope's tabulated quadrupole moment Q (Stone, IAEA, INDC(NDS)-0833, 2021). A site's number counts its element's sites in the structure's order.", "Spin–orbit coupling is left out, which can move the gradients at and beside Hg. In our tests it moved some heavy elements' by next to nothing, and Bi's in Bi₂Se₃ by over half.", "We haven't compared a gradient at Hg with measurement, so the known error doesn't cover it.", "The gradients are those of the magnetic state, whose order, uneven filling of the orbitals or slight distortion can give a site a gradient or an asymmetry that the structure's symmetry forbids. Where it makes a site's atoms differ, the largest is given. An NQR line leaves out the hyperfine field of that order, which would split it.", "The remaining notes are on the crystal's structure and ground state.", "Without a U, r²SCAN can turn an insulating oxide or halide with moments into a metal.", "r²SCAN can give a metal moments that are too large, or that the real one lacks, and can choose the wrong order."], "caution": "Some of these results are doubtful; see the notes after them.", "structure": {"cell": {"a": 5.063, "b": 6.335, "c": 13.766}, "sites": [["Cs", "2a", 0, 0, 0], ["Hg", "4j", 0.5, 0, 0.2653], ["F", "4j", 0.5, 0, 0.1216], ["F", "4j", 0.5, 0, 0.4078], ["F", "8l", 0, 0.1852, 0.2317]], "relaxed_in": "r²SCAN", "starting_structure": "a guess, made by putting other elements into another crystal's structure, and relaxing or resizing it with learned potentials"}, "values": {"sites": {"Cs": {"Vzz_1e21_V_per_m2": 4.06, "asymmetry": 0.03, "isotope": "133Cs", "quadrupole_coupling_size_MHz": 0.336, "highest_NQR_line_MHz": 0.072}, "Hg": {"Vzz_1e21_V_per_m2": 17.3, "asymmetry": 0.34, "Vzz_axis": "along a", "isotope": "201Hg", "quadrupole_coupling_size_MHz": 162, "highest_NQR_line_MHz": 82.6}, "F1": {"Vzz_1e21_V_per_m2": 23.9, "asymmetry": 0.05}, "F2": {"Vzz_1e21_V_per_m2": 26.8, "asymmetry": 0.0}, "F3": {"Vzz_1e21_V_per_m2": 24.2, "asymmetry": 0.08}}}, "ground_state": {"method": "r²SCAN", "program": "dft", "energy_above_hull_meV_per_atom": 0, "magnetic_order": "antiferromagnetic", "kind_of_order_is_decided_in_this_method": false}, "notes_on_the_results": {"notes": ["At Cs, F1, F2 and F3, a coarser mesh of k-points may change the gradient by up to a quarter, or by 0.04 × 10²¹ V/m² where it is small.", "The remaining notes are on the crystal's structure and ground state.", "The crystal's relaxation moved far from the starting structure.", "The crystal's relaxation began in space group C2 with 11 atoms in the primitive cell, and ended within 0.03 Å of the higher symmetry of space group Immm.", "The magnetic order is undecided, since the lowest states are too close to rank with confidence.", "The ground state's Fermi level lies about 0.4 eV above a gap of about 1.4 eV, with 2 electrons between them for every 22 atoms."]}, "run_times": {"this_property": ["r²SCAN single point with electric field gradients (22 atoms, 480 k-points, spin-polarised): 52 s on 16 vCPUs (Intel Xeon).", "r²SCAN single point with electric field gradients on a coarser k-mesh as a check (22 atoms, 252 k-points, spin-polarised): 32 s on 16 vCPUs (Intel Xeon).", "Together these used 22 vCPU-minutes."]}}